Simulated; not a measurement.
{"formula": "YPSe2S2", "space_group": "P-1", "property": "one free layer's structure and bands, and the energy to peel it off the crystal", "method": {"name": "r²SCAN+rVV10, with HSE06 for the gap that is marked so", "program": "dft", "known_error": "In our tests its exfoliation energies lay within the wide scatter of measurements for three crystals and 35% under the one measurement for a fourth, the gaps of 11 monolayers were on average a fifth narrower than tunnelling spectra give on a substrate (which itself narrows them), and the ionisation energies of three dichalcogenides were within 0.15 eV of the usual values on a substrate, so that with the narrow gaps their affinities came out 0.4 to 0.6 eV too large, while wide-gap BN's ionisation energy was 1.5 eV too small. Those tests were all without HSE06."}, "notes": ["Here k is in the reciprocal vectors of the layer's cell.", "The layer's values leave out spin–orbit coupling.", "The shortest contact between the crystal's layers is Se–Se.", "The layer was relaxed with about 14 Å of vacuum between its images, keeping its symmetry, and wasn't tested for distortions or unstable vibrations. Its cell is converged to about 0.3% by its stress, with any steps made between relaxations in fixed cells.", "The space group and the ground state are the bulk crystal's, as are the sizes of the errors in the later notes, though their warnings about the method hold for the layer too.", "The remaining notes are on the crystal's structure and ground state.", "The gap in r²SCAN+rVV10 is typically 20 to 30% too narrow, by our tests."], "caution": "Some of these results are doubtful; see the notes after them.", "values": {"exfoliation_energy_meV_per_Å2": 14.0, "exfoliation_energy_meV_per_atom": 51, "layer_band_gap_eV": 2.04, "layer_gap_is_direct": false, "layer_least_direct_gap_eV": 2.22, "layer_valence_top_at": "k = (0.5, 0)", "layer_conduction_bottom_at": "Γ", "layer_band_gap_hse06_eV": 2.68, "layer_ionisation_energy_eV": 6.46, "layer_electron_affinity_eV": 4.42, "layer_magnetic_order": "none", "layer_thickness_between_outermost_nuclei_Å": 5.47, "layer_strain_when_freed_percent": {"least": -1.1, "greatest": 0.6}, "layer_spacing_in_the_crystal_Å": 7.11, "shortest_contact_between_layers_Å": 3.67}, "structure": {"free_layer": {"layer_group_in_its_standard_setting": "p-1", "cell": {"a": 6.573, "b": 6.674, "gamma": 98.53}, "columns": ["element", "x", "y", "height_Å"], "atoms": [["Y", 0.2098, 0.7908, -0.45], ["Y", 0.7902, 0.2092, 0.45], ["P", 0.6996, 0.7467, -1.425], ["P", 0.3004, 0.2534, 1.425], ["Se", 0.4358, 0.7043, -2.737], ["Se", 0.9279, 0.0141, -1.945], ["Se", 0.0721, 0.9859, 1.945], ["Se", 0.5642, 0.2957, 2.737], ["S", 0.8786, 0.5181, -1.527], ["S", 0.393, 0.2166, -0.523], ["S", 0.607, 0.7834, 0.523], ["S", 0.1214, 0.4819, 1.527]], "relaxed_in": "r²SCAN+rVV10"}, "bulk_crystal": {"cell": {"a": 6.618, "b": 6.681, "c": 7.143, "alpha": 84.85, "beta": 87.4, "gamma": 80.59}, "sites": [["Y", "2i", 0.2093, 0.2022, 0.0671], ["P", "2i", 0.3084, 0.7645, 0.8028], ["Se", "2i", 0.0817, 0.0425, 0.7331], ["Se", "2i", 0.4243, 0.2683, 0.3844], ["S", "2i", 0.1301, 0.54, 0.7879], ["S", "2i", 0.3939, 0.7759, 0.0759]], "relaxed_in": "r²SCAN+rVV10", "starting_structure": "a calculated one from the Open Quantum Materials Database"}}, "ground_state": {"method": "r²SCAN+rVV10", "program": "dft", "energy_above_hull_meV_per_atom": 18, "magnetic_order": "none"}, "notes_on_the_results": {"notes": ["Where the edges lie is less sure than the gap, since other valleys may come close.", "In HSE06, by the DFT code, at the same positions and without spin–orbit coupling, the layer's gap is 2.68 eV, indirect by 0.17 eV. The crystal's gap in HSE06 is 2.36 eV.", "The remaining notes are on the crystal's structure and ground state.", "Another structure of this formula, one from OQMD in space group P-1 too but with its atoms arranged differently, lies 13 meV per atom below the crystal."]}, "run_times": {"this_property": ["r²SCAN+rVV10 single point, 9 runs (12 atoms, 4×4×4 k-mesh): 4 to 8 s each on 16 vCPUs, summing to 56 s.", "r²SCAN+rVV10 single point, 2 runs (12 atoms, 16 k-points, cell with vacuum): 10 to 11 s each on 4 vCPUs (AMD EPYC).", "r²SCAN+rVV10 relaxation in a fixed cell, 5 runs (12 atoms, 16 k-points, cell with vacuum): from 7 s (5 steps) to 13 s (6 steps) on 16 vCPUs (AMD EPYC), summing to 48 s.", "r²SCAN+rVV10 single point with band energies, 3 runs (12 atoms, 16 k-points, cell with vacuum): from 11 s (bands at 34 k-points) to 16 s (bands at 54 k-points) on 16 vCPUs, summing to 42 s.", "HSE06 single point with band energies (12 atoms, 9 k-points, bands at 3 k-points, cell with vacuum): 30 s on 32 vCPUs (AMD EPYC).", "HSE06 single point with band energies (12 atoms, 36 k-points, bands at 5 k-points): 13 s on 16 vCPUs (AMD EPYC).", "Together these used 60 vCPU-minutes."]}}